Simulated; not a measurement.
{"formula": "BaSrSn", "space_group": "Pnma", "property": "Seebeck coefficient against doping and temperature", "of": {"carriers": "holes"}, "method": {"name": "Boltzmann equation at a constant relaxation time, on r²SCAN's bands with spin–orbit coupling", "program": "The DFT code and BoltzTraP2 26.3.1", "known_error": "In our tests on 18 doped crystals with gaps under 1 eV in r²SCAN, it missed 76 measured coefficients by 24 μV/K in the median, and nine in ten by under 100. Our checks add no k-points between the lines that a note describes, so a value can occasionally be off by several times what they show, above all where many bands cross near an edge, as in a supercell."}, "notes": ["The undoped values hang on the gap, and the coefficient above all on the assumption that electrons and holes have the same relaxation time. At 300 K they hold only for a perfect crystal, since a real one's defects can outnumber so few carriers.", "Each mass is that of one parabolic band with as many holes and the same conductivity or Seebeck coefficient. Those are of the holes alone, and count the undoped crystal's own among them.", "The values without an axis are for grains of all orientations side by side.", "While one sign of carrier conducts, the coefficient depends on how the relaxation time changes with energy, and not on its length. The second set of values has scattering in proportion to the density of states, which in doped crystals missed measurements by more, nearly always falling short, and sometimes had the wrong sign.", "The highest power factor is sought among the dopings of 10¹⁷ to 10²¹ per cm³ that give the coefficient the carriers' own sign, and leave the Fermi level within 0.5 eV of the gap.", "Doping only moves the Fermi level in the static crystal's bands, which is crude at 10²¹ per cm³. Phonon drag and polarons are left out, and whether the crystal can be so doped or so heated isn't calculated."], "caution": "Some of these results are doubtful; see the notes after them.", "values": {"net_doping_per_cm3": [1e+18, 1e+19, 1e+20, 1e+21], "seebeck_coefficient_microvolt_per_K": {"300 K": [469, 275, 97, 18], "600 K": [7, 288, 162, 44], "900 K": [-73, 14, 192, 75]}, "seebeck_coefficient_with_scattering_by_density_of_states_microvolt_per_K": {"300 K": [425, 237, 69, -52], "600 K": [-77, 219, 117, -45], "900 K": [-71, -13, 132, -17]}, "seebeck_coefficient_by_axis_microvolt_per_K": {"a": {"300 K": [469, 273, 90, 13], "600 K": [135, 305, 151, 29], "900 K": [21, 99, 187, 53]}, "b": {"300 K": [451, 260, 97, 26], "600 K": [-110, 254, 169, 73], "900 K": [-145, -63, 200, 118]}, "c": {"300 K": [494, 303, 120, 22], "600 K": [-144, 263, 190, 52], "900 K": [-164, -82, 201, 83]}}, "conductivity_over_relaxation_time_1e18_per_ohm_m_s": {"300 K": [0.062, 0.61, 5.2, 20], "600 K": [0.27, 0.54, 4.3, 19], "900 K": [1.3, 1.3, 3.3, 16]}, "conductivity_over_relaxation_time_by_axis_1e18_per_ohm_m_s": {"a": {"300 K": [0.13, 1.2, 10, 32], "600 K": [0.41, 1.0, 8.2, 29], "900 K": [1.8, 1.9, 5.9, 25]}, "b": {"300 K": [0.034, 0.33, 2.5, 12], "600 K": [0.18, 0.29, 2.2, 11], "900 K": [0.9, 0.84, 1.8, 10]}, "c": {"300 K": [0.026, 0.26, 2.8, 18], "600 K": [0.21, 0.31, 2.6, 16], "900 K": [1.1, 1.0, 2.2, 13]}}, "undoped_seebeck_coefficient_microvolt_per_K": {"300 K": -86, "600 K": -75, "900 K": -82}, "undoped_seebeck_coefficient_with_scattering_by_density_of_states_microvolt_per_K": {"300 K": -323, "600 K": -135, "900 K": -77}, "undoped_seebeck_coefficient_by_axis_microvolt_per_K": {"a": {"300 K": 125, "600 K": 59, "900 K": 12}, "b": {"300 K": -220, "600 K": -183, "900 K": -153}, "c": {"300 K": -373, "600 K": -214, "900 K": -172}}, "undoped_conductivity_over_relaxation_time_1e18_per_ohm_m_s": {"300 K": 0.0048, "600 K": 0.27, "900 K": 1.3}, "undoped_conductivity_over_relaxation_time_by_axis_1e18_per_ohm_m_s": {"a": {"300 K": 0.0074, "600 K": 0.39, "900 K": 1.8}, "b": {"300 K": 0.0033, "600 K": 0.19, "900 K": 0.91}, "c": {"300 K": 0.0038, "600 K": 0.23, "900 K": 1.1}}, "undoped_carriers_of_each_sign_per_cm3": {"300 K": 3.3e+16, "600 K": 2.3e+18, "900 K": 1.5e+19}, "fermi_level_below_the_valence_band_top_eV": {"300 K": [-0.08, -0.02, 0.07, 0.31], "600 K": [-0.16, -0.09, 0.04, 0.28], "900 K": [-0.17, -0.15, -0.01, 0.24]}, "conductivity_mass_in_electron_masses": {"300 K": [0.45, 0.46, 0.54, 1.4], "600 K": [0.58, 0.58, 0.66, 1.5], "900 K": [0.81, 0.82, 0.89, 1.8]}, "seebeck_mass_in_electron_masses": {"300 K": [0.84, 0.83, 0.74, 0.59], "600 K": [null, 0.77, 0.74, 0.74], "900 K": [0.8, 0.8, 0.8, 0.86]}, "highest_power_factor_over_relaxation_time_1e10_W_per_m_K2_s": {"300 K": 6.1, "600 K": 11, "900 K": 15}, "doping_at_that_power_factor_per_cm3": {"300 K": 4e+19, "600 K": 9e+19, "900 K": 2e+20}, "seebeck_coefficient_at_that_power_factor_microvolt_per_K": {"300 K": 166, "600 K": 171, "900 K": 154}, "gap_of_these_bands_eV": 0.31}, "structure": {"cell": {"a": 8.239, "b": 5.645, "c": 10.618}, "sites": [["Ba", "4c", 0.1676, 0.25, 0.0782], ["Sr", "4c", 0.0168, 0.25, 0.6801], ["Sn", "4c", 0.2336, 0.25, 0.3985]], "relaxed_in": "r²SCAN", "starting_structure": "a calculated one from the Open Quantum Materials Database"}, "ground_state": {"method": "r²SCAN", "program": "dft", "energy_above_hull_meV_per_atom": 73, "magnetic_order": "none"}, "notes_on_the_results": {"notes": ["The undoped crystal's own electrons and holes change the coefficient by 10 μV/K or more up to 10¹⁹ per cm³ at 600 K and up to 10²⁰ at 900 K, and the second set's often at heavier doping and lower temperature too. Those values, of which some even have their sign reversed, hang on the gap, and on giving electrons and holes the same relaxation time. r²SCAN usually makes a gap too narrow. HSE06 gives these bands a gap of 0.33 eV.", "The bands have a gap of 0.31 eV, against a gap of 0.32 eV without spin–orbit coupling.", "Within 0.3 eV of their top, the valence bands have maxima at a point near k = (0, 0.11, 0) (2 valleys). Here k is in the reciprocal axes of the conventional cell. Valleys with a barrier of under 15 meV between them count as one. Where two bands cross, the interpolation can make the crossing look like a valley.", "The sums count the calculated bands' states within 1.2 eV of the band edges, with BoltzTraP2's limit on the Fermi function's argument (fd._FD_XMAX) set to 60. For the second set, our script finds the mean squared velocity at each energy in bins of 0.005 meV, on up to eight randomly shifted k-meshes.", "BoltzTraP2 interpolated the bands from 558 k-points that symmetry leaves distinct, and misses further points near the edges by about 2 meV. The crystal's lattice planes lie up to 10.6 Å apart, so each k-point near a band edge was put on a line of 12 across the zone, at right angles to those planes. As a check, the sums were repeated with lines of half as many, and with a Fourier series that is smoother from one line to the next, each time with other random shifts. That changes the given tables of Seebeck coefficients and conductivities by 4% or less, with a coefficient's size taken as at least 86 μV/K and at most 500. A Seebeck mass is also null where the coefficient is under 10 μV/K in size.", "The remaining notes are on the crystal's structure and ground state.", "The crystal lies 73 meV per atom above another structure of this formula, one built by analogy with a form of BaCaSn, in space group Pnma too but with its atoms arranged differently.", "In r²SCAN, a gap as narrow as this crystal's is often half the real one, or less."]}, "run_times": {"this_property": ["r²SCAN+SOC single point with band energies, 4 runs (12 atoms, 54 k-points): from 20 s (bands at 24 k-points) to 68 s (bands at 110 k-points) on 16 vCPUs (AMD EPYC), summing to 2.6 min.", "r²SCAN+SOC single point with band energies, 2 runs (12 atoms, 54 k-points): 2.3 min (bands at 175 k-points) and 3.2 min (bands at 174 k-points) on 16 vCPUs (Intel Xeon).", "BoltzTraP2, band interpolation and Boltzmann transport, 3 runs (12 atoms, 16 bands): from 19 s to 27 s (both of those: 558 irreducible k-points) on 4 vCPUs (AMD EPYC), summing to 72 s.", "BoltzTraP2, band interpolation and search for valleys (12 atoms, 16 bands, 215 irreducible k-points): 4 s on 4 vCPUs (Intel Xeon).", "Together these used 2.2 vCPU-hours."]}}